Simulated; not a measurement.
{"formula": "FePd3Pt4", "space_group": "I4/mmm", "property": "optical response and colour of a metal", "method": {"name": "r²SCAN", "program": "dft", "known_error": "In our tests on 21 metals, its reflectance near 633 nm missed the measured one by 4 percentage points in the median, but by 19 to 28 in copper, TiN and AuAl₂, and in an earlier test by 38 in VN."}, "notes": ["The spectrum is that of independent particles, without local fields or spin–orbit coupling. The free electrons' damping isn't calculated, but taken as 0.1 eV. The transitions between bands are smeared by 0.1 eV, and their lifetimes, which would smooth peaks and dips, are left out.", "A reflectance is a flat surface's at normal incidence, and the colour is that of its mirror reflection in daylight. They and ε are means over polarisations. The film is free-standing and has that mean ε, and the sunlight is AM1.5G. The sphere is far smaller than the wavelength, and a value for a range is a mean over photon energy.", "These are the figures of the magnetic order that is given, and can change much with that order. The plasma energy and colour can be far off if the moments are false.", "The lowest plasmon is taken as the first energy at which ε₁ rises through zero with an ε₂ under 2, or under 5 if that zero is sharp.", "The remaining notes are on the crystal's structure and ground state.", "r²SCAN puts the magnetic metals Cr, Fe and Co too low in energy beside many of their compounds, so one that has been made can seem unstable, most of all where that element is among its competing phases.", "r²SCAN can give a metal moments that are too large, or that the real one lacks, and can choose the wrong order."], "structure": {"cell": {"a": 3.897, "c": 15.632}, "sites": [["Fe", "2a", 0, 0, 0], ["Pd", "2b", 0, 0, 0.5], ["Pd", "4e", 0, 0, 0.2521], ["Pt", "8g", 0, 0.5, 0.1205]], "relaxed_in": "r²SCAN", "starting_structure": "a calculated one from the Alexandria database"}, "values": {"unscreened_plasma_energy_of_free_electrons_eV": 5.42, "least_unscreened_plasma_energy_over_polarisations_eV": 4.23, "polarisation_of_plasmon_and_onset": "across c", "lowest_plasmon_eV": null, "interband_onset_eV": null, "reflectance_percent": {"450 nm": 68, "550 nm": 70, "633 nm": 73, "650 nm": 73}, "permittivity_at_633_nm": {"ε1": -18, "ε2": 25}, "interband_ε2": {"0.5 eV": 118, "0.75 eV": 86, "1 eV": 74, "1.25 eV": 52, "1.5 eV": 38, "2 eV": 24, "3 eV": 12, "5 eV": 4.6}, "plasmonic_quality_−ε1/ε2_at_633_nm": 0.71, "colour_CIELAB": {"L*": 87, "a*": 1, "b*": 2, "C*": 2}, "sunlight_absorbed_by_an_opaque_piece_percent": 25, "daylight_through_a_10_nm_film_percent": 17, "width_of_hyperbolic_range_eV": 0.0, "absorption_of_a_small_sphere_in_water_um2_per_um3": {"400 to 700 nm": 12, "700 to 1350 nm": 2.5}, "mean_interband_ε2_from_800_to_2500_nm": 70}, "ground_state": {"method": "r²SCAN", "program": "dft", "energy_above_hull_meV_per_atom": 2, "magnetic_order": "ferromagnetic"}, "notes_on_the_results": {"notes": ["The free electrons' plasma energy is 5.42 eV (5.9 across c and 4.2 along c). The plasmon is given for light polarised across c, where the crystal conducts best. That polarisation's ε₁ first rises through zero at 7.87 eV, but with an ε₂ of 3.0 that is too damped to count as a plasmon. With such a loss a zero counts only if its width is under a fifth of its energy, and this one's width is 6.54 eV. That polarisation has no plasmon up to 24 eV.", "For light polarised across c, the ε₂ of the transitions between bands is already over 1 at 0.3 eV, the lowest energy that is looked at, so no onset is given.", "The absorption of a small sphere of it in water has no strong, clear peak between 0.5 and 5 eV, but rises to 114 μm² per μm³ by 5 eV. The sphere's plasmon needs ε₁ near −3.5 and a small ε₂.", "From 7.37 eV to 7.86 eV, ε₁ is negative for one polarisation and positive for another. But to count as hyperbolic it has to be larger in size than ε₂ in both, and no such range is 0.05 eV wide. Within that stretch it comes nearest at 7.52 eV, where ε is −0.19 + 3.3i across c and 0.17 + 2.9i along c."]}, "run_times": {"this_property": ["r²SCAN single point with independent-particle optics (8 atoms, 784 k-points, 392-point k-mesh for the optics, 152 bands, k·p interpolation between the k-points, spin-polarised): 3.7 min on 4 vCPUs (AMD EPYC)."]}}